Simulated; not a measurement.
{"formula": "Zn3Ga8", "space_group": "Pm-3m", "property": "orbital make-up of the electronic states", "method": {"name": "r²SCAN, with Löwdin's projections of the states", "program": "our DFT code", "known_error": "In our tests on 61 crystals, our DFT code and VASP agreed within 0.05 eV on a centre and 1 point on a share nine times in ten, but another choice of orbitals often changes a share by 10 to 60% of itself, and typically moves a centre by 0.1 eV, or by 0.3 for an early metal's d and 0.7 for a metal's p."}, "notes": ["Our DFT code projects the states on free atoms' orbitals, made orthogonal by Löwdin's method, and our own script averages over energy, so counts and shares are approximate.", "A shell's centre is the mean energy of the middle 80% of its filled states, over all its element's atoms, and its marks are the means around their 10% and 90% points. Its count includes its share of the bonds, so a formally empty shell has one too.", "In our tests against measurement (in arXiv:1505.05245 and arXiv:2007.11150), r²SCAN put the d states of Zn and Cd 1.6 to 3.2 eV too high.", "Energies are from the Fermi level, and states are counted down to −17 eV. A shell may have gaps between its marks, so its centre is a mean and needn't be a level. Weight in a distant band can pull a mark far out, and the centre too.", "Densities of states are of both spins, and are converged to about 5%, except beside narrow peaks and in dips. Those at the Fermi level are averaged over about 0.1 eV, so beside a steep edge they take in its tail.", "The rest of the states lies in shells that aren't named, such as most elements' outer s, or in no orbital, as between the atoms. Most metals' empty p shells aren't projected on, so their neighbours' counts and shares take in part of that weight."], "values": {"filled_shells": {"Zn 3d": {"electrons_per_atom": 9.9, "centre_eV": -7.99, "lower_mark_eV": -8.3, "upper_mark_eV": -7.6}, "Ga 4s": {"electrons_per_atom": 1.3, "centre_eV": -6.11, "lower_mark_eV": -9.9, "upper_mark_eV": -1.7}, "Ga 4p": {"electrons_per_atom": 2.2, "centre_eV": -3.75, "lower_mark_eV": -8.7, "upper_mark_eV": -0.7}}, "states_at_the_fermi_level_per_eV_per_atom": 0.3, "mean_states_per_eV_per_atom_in_ranges_from_the_fermi_level": {"−1.5 to 0 eV": 0.35, "−0.3 to 0 eV": 0.31, "0 to 0.3 eV": 0.29, "0 to 1.5 eV": 0.32}, "shares_at_the_fermi_level_percent": {"Ga 4p": 71, "Ga 4s": 20, "Zn 3d": 2, "the rest": 8}, "states_at_the_fermi_level_per_eV_per_atom_of_its_element": {"Zn 3d": 0.016, "Ga 4s": 0.083, "Ga 4p": 0.29}}, "structure": {"cell": {"a": 5.836}, "sites": [["Zn", "3c", 0, 0.5, 0.5], ["Ga", "8g", 0.2311, 0.2311, 0.2311]], "relaxed_in": "r²SCAN", "starting_structure": "a calculated one from the Alexandria database"}, "ground_state": {"method": "r²SCAN", "program": "our DFT code", "energy_above_hull_meV_per_atom": 58, "magnetic_order": "none"}, "notes_on_the_results": {"notes": ["Within 1.5 eV of the Fermi level the density of states, per eV and atom and averaged over about 0.1 eV, is highest (0.46) at −1.40 eV. Within 1.5 eV of the Fermi level it is lowest (0.27) at +0.50 eV.", "The remaining notes are on the crystal's structure and ground state.", "The crystal's relaxation began in space group R-3m with 11 atoms in the primitive cell, and ended within 0.03 Å of the higher symmetry of space group Pm-3m."]}, "run_times": {"this_property": ["Our DFT code, r²SCAN single point with density of states (11 atoms, 6×6×6 k-mesh, 11×11×11 k-mesh for the density of states): 16 s on 16 vCPUs (AMD EPYC)."]}}